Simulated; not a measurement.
{"formula": "Y6WBi2", "space_group": "P-62m", "property": "magnetic ordering temperature, exchange couplings and magnons", "method": {"name": "r²SCAN linear response, with a classical Monte Carlo", "program": "The DFT code and UppASD 6.0.2"}, "notes": ["The spins are turned slightly, with all the electrons free to relax, and the energy is mapped on E = −Σ J e·e over pairs of unit vectors, so a positive J favours parallel spins.", "The Curie–Weiss temperature is much rougher than an ordering temperature, and can have the wrong sign where couplings compete.", "A coupling's neighbours are the number of such pairs that an atom of its first site has, on average.", "An element's sites are numbered as they come in the structure.", "The values leave out spin–orbit coupling.", "The remaining notes are on the crystal's structure and ground state.", "The magnetic orders were compared without spin–orbit coupling, which is strong on W, and can change which is lowest."], "caution": "Some of these results are doubtful; see the notes after them.", "structure": {"cell": {"a": 8.228, "c": 4.406}, "sites": [["Y", "3f", 0.3943, 0, 0], ["Y", "3g", 0.7633, 0, 0.5], ["W", "1a", 0, 0, 0], ["Bi", "2d", "1/3", "2/3", 0.5]], "relaxed_in": "r²SCAN+rVV10", "starting_structure": "a calculated one from the Alexandria database"}, "values": {"curie_temperature_K": 85, "mean_field_temperature_K": 107, "curie_weiss_temperature_K": 107, "model_keeps_the_order": true, "magnon_bandwidth_meV": 168, "mean_spins_by_hirshfeld_partitioning_μB": {"W": 0.51}, "chief_couplings": [{"pair": "W–W", "distance_Å": 4.41, "neighbours": 2, "J_meV": 6.74}, {"pair": "W–W", "distance_Å": 8.23, "neighbours": 6, "J_meV": 1.3}, {"pair": "W–W", "distance_Å": 9.33, "neighbours": 12, "J_meV": 0.23}, {"pair": "W–W", "distance_Å": 14.25, "neighbours": 6, "J_meV": 0.34}]}, "ground_state": {"method": "r²SCAN+rVV10", "program": "dft", "energy_above_hull_meV_per_atom": 73, "magnetic_order": "ferrimagnetic"}, "notes_on_the_results": {"notes": ["In this calculation it is a metal. The moments on Y1 (0.20 μB) and Y2 (0.17 μB) count as induced, and not as spins. Induced moments are by Hirshfeld's partitioning. The spins of W are given the atoms' own moments, by Hirshfeld's partitioning, since the DFT code's figure for the moment that turns with each is much smaller, or of the other sign. The magnons depend on that choice, and are rough.", "All of one atom's couplings add up to: W +27.7 meV. The model fades them out between 12 and 24 Å, and each sum is of the faded ones, though the chief couplings are given whole.", "In the model this order is stable against every small turn, so no spiral, canting or other order lies lower.", "Moments this small change their size as they turn, which the model leaves out, so the temperatures may be wrong by a factor of two or more.", "The magnons are from linear spin-wave theory without anisotropy, and the stiffness D of ħω = Dq² is 879 meV Å², the geometric mean of three principal values that run from 770 to 940. That is an exchange stiffness A of 0.95 pJ/m. The stiffness is for the crystal's own net moment, which is 1.36 times the sum of the model's spins. But the long waves depend too much on distant couplings for that to be given as a value. The higher magnons would be broadened by the electrons' spin flips. The model holds these small moments at a fixed size, so its magnons may be far off.", "The response is on a k-mesh of 396 points, with a smearing of 0.1 eV.", "A metal's distant couplings converge slowly. In our test on 142 metals of up to 16 atoms, by the force theorem, a k-mesh 1.5 times as fine, with the couplings faded out by 36 Å, changed the mean-field temperature by a median 1%. It changed those stiffnesses and magnon speeds that we would give as values by a median 3%, and one in ten by over 14%, and it reversed the order's stability against small turns in 9 of the metals.", "The remaining notes are on the crystal's structure and ground state.", "DFT often gives a metal weak moments that the real one lacks, so this one's may not be real."]}, "run_times": {"this_property": ["r²SCAN single point (9 atoms, 96 k-points, spin-polarised, light settings): 27 s on 4 vCPUs (AMD EPYC).", "r²SCAN single point with exchange couplings (9 atoms, 396 k-points, spin-polarised): 17 min on 16 vCPUs (Intel Xeon).", "UppASD, classical Heisenberg Monte Carlo temperature scan with the model's ground state and spin waves (1 spin and 116 couplings per cell, supercells of some thousands of spins): 2.2 min on 2 vCPUs (Intel Xeon).", "Together these used 4.6 vCPU-hours."]}}